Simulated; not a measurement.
{"formula": "Ca2Pd4AuAs3", "space_group": "P-4m2", "property": "relaxed structure and formation energy", "method": {"name": "r²SCAN", "program": "dft", "known_error": "On compounds other than oxides and halides in our tests, it missed measured formation enthalpies by 0.06 eV per atom and volumes by 1.6% on average. Its competing phases and elements may have used any of our builds. Put on one zero, their energies agreed within 0.13 meV per atom in nine of ten, but about one magnetic run in fifty ended in another state."}, "notes": ["A learned potential took the relaxation's first steps, and DFT finished it. No distortion of lower symmetry was looked for, except any that an order of spins or orbitals brings, so the crystal may be unstable against one.", "The values with spin–orbit coupling rest on a further run, with no atom moved. All the others leave it out.", "The hull is built from a list of measured and predicted phases of these elements, in the same method. Most of those were relaxed by a learned potential and then loosely by DFT, which in a few left the potential's cell as it was.", "In our tests the cohesive energies of 22 transition metals missed by 0.4 eV per atom on average, and a compound carries its elements' errors in proportion.", "The states at the Fermi level are averaged over about 0.1 eV.", "A label such as Pd1 counts that element's sites, in the structure's order.", "Our list of phases has no other structure of this formula, so none was compared."], "structure": {"cell": {"a": 4.248, "c": 10.66}, "sites": [["Ca", "2g", 0, 0.5, 0.2503], ["Pd", "1a", 0, 0, 0], ["Pd", "1b", 0.5, 0.5, 0], ["Pd", "2g", 0, 0.5, 0.6487], ["Au", "1c", 0.5, 0.5, 0.5], ["As", "1d", 0, 0, 0.5], ["As", "2g", 0, 0.5, 0.871]], "relaxed_in": "r²SCAN", "before_relaxation": {"source": "a calculated one from the Alexandria database", "space_group": "P-4m2", "cell": {"a": 4.334, "c": 10.548}, "sites": [["Ca", "2g", 0, 0.5, 0.2519], ["Pd", "1a", 0, 0, 0], ["Pd", "1b", 0.5, 0.5, 0], ["Pd", "2g", 0, 0.5, 0.6477], ["Au", "1c", 0.5, 0.5, 0.5], ["As", "1d", 0, 0, 0.5], ["As", "2g", 0, 0.5, 0.8741]]}}, "values": {"formation_energy_eV_per_atom": -0.704, "energy_above_hull_meV_per_atom": 93, "cohesive_energy_eV_per_atom": 3.96, "band_gap_eV": 0.0, "states_at_fermi_level_per_eV_per_atom": 0.59, "unenhanced_sommerfeld_coefficient_mJ_per_K2_per_mol_of_atoms": 1.39, "density_g_per_cm3": 8.01, "volume_Å3_per_atom": 19.24, "magnetic_order": "none", "formation_energy_with_spin_orbit_eV_per_atom": -0.702, "band_gap_with_spin_orbit_eV": 0.0, "states_at_fermi_level_with_spin_orbit_per_eV_per_atom": 0.59, "dimensions_of_bonding": 3, "is_polar": false, "nearest_neighbours_Å": {"Pd–As": 2.37, "Pd–Au": 2.65, "Ca–Pd": 3.19}, "neighbours": {"Ca": "8 Pd (4 at 3.19 and 4 at 3.41 Å), 6 As (4 at 3.27 and 2 at 3.41 Å) and 2 Au at 3.41 Å [CaAs₆ trigonal prism; 1 more As at 4.04 Å]", "Pd1 and Pd2": "4 As at 2.53 Å, 4 Pd at 3.00 Å and 4 Ca at 3.41 Å [PdAs₄ tetrahedron, angles 107 to 114°]", "Pd3": "3 As (1 at 2.37 and 2 at 2.65 Å), 2 Au at 2.65 Å and 4 Ca at 3.19 Å", "Au": "4 Pd at 2.65 Å, 4 As at 3.00 Å and 4 Ca at 3.41 Å", "As1": "4 Pd at 2.65 Å, 4 Au at 3.00 Å and 4 Ca at 3.41 Å", "As2": "5 Pd (1 at 2.37 and 4 at 2.53 Å) and 4 Ca at 3.27 Å"}, "lowest_mixture_of_other_formulas": [{"formula": "CaPd3As2", "space_group": "C2/m", "share_of_atoms": 0.733, "formation_energy_eV_per_atom": -0.775, "structure_is_from": "Alexandria"}, {"formula": "Ca2Au7", "space_group": "Cmcm", "share_of_atoms": 0.1, "formation_energy_eV_per_atom": -0.571, "structure_is_by_analogy": true}, {"formula": "CaPdAs", "space_group": "P-6m2", "share_of_atoms": 0.1, "formation_energy_eV_per_atom": -1.058, "structure_is_by_analogy": true}, {"formula": "CaAuAs", "space_group": "P6_3/mmc", "share_of_atoms": 0.067, "formation_energy_eV_per_atom": -0.992, "structure_is_from": "the Materials Project"}], "energy_above_that_mixture_meV_per_atom": 93}, "notes_on_the_results": {"notes": ["Through its 6 As, Ca shares faces with 2 Ca, edges with 2 Ca, 9 Pd and 2 Au, and corners with 8 Ca (Ca–As–Ca 128 to 133°), 10 Pd and 4 Au. Through their 4 As, Pd1 and Pd2 each share edges with 4 Ca and 4 Pd, and corners with 8 Ca and 8 Pd (Pd–As–Pd 114 to 123°). Through its 3 As, Pd3 shares edges with 5 Ca and 2 Au, and corners with 2 Ca, 10 Pd (Pd–As–Pd 107 to 123°) and 4 Au. Through its 4 As, Au shares edges with 4 Ca, 4 Pd and 4 Au, and corners with 8 Ca, 8 Pd and 4 Au (Au–As–Au 180°).", "The formation energy is relative to fcc Ca, fcc Pd (ferromagnetic in r²SCAN, unlike the real metal; the moments lower that metal by about 10 meV per Pd atom), fcc Au and black As (not its usual form).", "No lower state came from starting with parallel or opposed spins."]}, "run_times": {"relaxation_and_ground_state": ["The learned potential PET-MAD, first guess at the structure, which DFT may not use (10 atoms): 14 s on 4 vCPUs (AMD EPYC).", "r²SCAN single point, 9 runs (10 atoms): from 17 s (196 k-points, light settings) to 48 s (196 k-points, spin-polarised, light settings) on 4 vCPUs (Intel Xeon), summing to 5.5 min.", "r²SCAN single point, 3 runs (20 atoms, spin-polarised, light settings): from 12 s (98 k-points) to 23 s (128 k-points) on 16 vCPUs (AMD EPYC), summing to 55 s.", "r²SCAN relaxation (10 atoms, 196 k-points, 6 steps): 52 s on 4 vCPUs (Intel Xeon).", "r²SCAN single point with band energies (10 atoms, 256 k-points, bands at 115 k-points): 11 s on 16 vCPUs (AMD EPYC).", "r²SCAN single point with density of states (10 atoms, 147 k-points, 1,176-point k-mesh for the density of states): 11 s on 16 vCPUs (AMD EPYC).", "r²SCAN+SOC single point with density of states (10 atoms, 147 k-points, 1,176-point k-mesh for the density of states): 28 s on 16 vCPUs (AMD EPYC).", "Together these used 54 vCPU-minutes."]}}